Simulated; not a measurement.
{"formula": "Ti2MnCoIr2Ga2", "space_group": "P-4m2", "property": "magnetic ground state among collinear orders", "method": {"name": "r²SCAN", "program": "dft", "known_error": "On metals of V to Ni other than oxides and halides in our tests, it told rightly whether a magnet has a net moment or is an antiferromagnet in 82 of 96, made strong magnets' net moments 14% too large on average, and gave moments to 13 of 22 that have no magnetic order. Its competing phases and elements may have used any of our builds. Put on one zero, their energies agreed within 0.13 meV per atom in nine of ten, but about one magnetic run in fifty ended in another state."}, "notes": ["The moments are spins alone, and a site's is that within a sphere whose radius is about 0.4 of its atom's shortest bond.", "A label such as Ir1 counts that element's sites, in the structure's order.", "The values with spin–orbit coupling rest on a further run, with no atom moved and the spins started along c. All the others leave it out.", "Moments that are too large can reverse the polarisation's sign, as they do in iron.", "r²SCAN puts the magnetic metals Cr, Fe and Co too low in energy beside many of their compounds, so one that has been made can seem unstable, most of all where that element is among its competing phases.", "In our tests r²SCAN made most magnetic metals' net moments too large, a few by over half. A weak moment can be several times too large, and even a large one may not be real."], "caution": "Some of these results are doubtful; see the notes after them.", "values": {"magnetic_order": "ferrimagnetic", "kind_of_order_is_decided_in_this_method": true, "net_moment_μB_per_formula_unit": 1.78, "magnetisation_T": 0.19, "site_moments_μB": {"Ti": -0.14, "Mn": 3.58, "Co": -1.64, "Ir1": 0.11}, "spin_polarisation_at_fermi_level_percent": -15, "with_spin_orbit": {"sizes_of_spin_moments_μB": {"Mn": 3.58, "Co": 1.64}, "net_spin_moment_μB_per_formula_unit": 1.81}, "without_it_on_the_same_k_points": {"sizes_of_spin_moments_μB": {"Mn": 3.58, "Co": 1.64}, "net_spin_moment_μB_per_formula_unit": 1.81}, "list_of_orders": [{"order": "the ground state's order (spins opposed in none of the Mn–Mn pairs at 4.27 Å, all of the Co–Mn pairs at 4.32 Å and none of the Mn–Mn pairs at 6.17 Å)", "energy_meV_per_magnetic_atom": -146}, {"order": "spins opposed in all of the Mn–Mn pairs at 4.27 Å, half of the Co–Mn pairs at 4.32 Å and none of the Mn–Mn pairs at 6.17 Å", "energy_meV_per_magnetic_atom": -84}, {"order": "spins opposed in half of the Mn–Mn pairs at 4.27 Å, half of the Co–Mn pairs at 4.32 Å and none of the Mn–Mn pairs at 6.17 Å", "energy_meV_per_magnetic_atom": -47}, {"order": "parallel spins", "energy_meV_per_magnetic_atom": 0}]}, "structure": {"cell": {"a": 4.247, "c": 6.192}, "sites": [["Ti", "2g", 0, 0.5, 0.2595], ["Mn", "1a", 0, 0, 0], ["Co", "1c", 0.5, 0.5, 0.5], ["Ir", "1b", 0.5, 0.5, 0], ["Ir", "1d", 0, 0, 0.5], ["Ga", "2g", 0, 0.5, 0.7428]], "relaxed_in": "r²SCAN", "starting_structure": "a calculated one from the Open Quantum Materials Database"}, "ground_state": {"method": "r²SCAN", "program": "dft", "energy_above_hull_meV_per_atom": 17}, "notes_on_the_results": {"notes": ["By their coarse meshes of k-points, the list's energies can be several meV off.", "The polarisation is averaged over about 0.1 eV, and is negative since it favours the minority spin.", "Spins are parallel out to 4.25 Å, and opposed in all of the Co–Mn pairs at 4.31 Å and in none of the Co–Co pairs at 6.01 Å.", "This is the lowest state found from eight collinear starts. The list's distances and energies, per Mn or Co atom, are from rougher runs with fewer k-points, on the structure relaxed from parallel spins. With the two compared states relaxed and with the full k-points, this state lies 149 meV per Mn or Co atom below parallel spins. The list leaves out further states, from −47 up."]}}